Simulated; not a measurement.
{"molecule": "CuCp(CO)", "what": "How carbonyl(cyclopentadienyl)copper ionises, takes up an electron and breaks into ions, in the gas", "formula": "C6H5CuO", "ligands": {"Cp": "cyclopentadienyl", "CO": "carbonyl"}, "about": "Each species is calculated as one molecule in vacuum, in its lowest form found. Molecules are chosen to fill series, and some have never been made.", "series": ["The ions of MCp(CO), in the gas", "The ions of Cu(CO)X, in the gas", "The ions of CuCpL (L neutral), in the gas", "Ions by the loss of Cp from MCp(CO), in the gas", "Ions by the loss of X from Cu(CO)X, in the gas", "Ions by the loss of Cp from CuCpL (L neutral), in the gas", "Ions by the loss of CO from MCp(CO), in the gas", "Ions by the loss of CO from Cu(CO)X, in the gas", "Ions by the loss of L from CuCpL (L neutral), in the gas"], "method": {"program": "PySCF 2.15.1, with density fitting. Our own code converges most of its orbitals, by direct minimisation, moves the atoms, and does some of its sums in a faster order.", "structures": "Relaxed in ωB97X-D3(BJ) and def2-TZVP (def2-SVP on C and H past 12 atoms), with core potentials beyond Kr, and with diffuse s and p functions for an anion. Differences of its forces gave the harmonic vibrations. Hirshfeld's charges and spins rest on spherical, spin-restricted Hartree–Fock atoms in their ground configurations, with fractional fillings.", "search": "A neutral's shapes, conformers and spins were searched with the learned potential OrbMol-v2, and then with DFT. Each ion was relaxed in its likely spins, first in def2-SVP, from the neutral's structure, from forms that the potential proposed and, with up to 8 atoms, from stretched and bent ones. It's the lowest form that any start reached, even if its bonds changed. Other isomers weren't searched for, and may lie lower.", "energies": "Differences of single points on those structures, with all electrons and scalar relativity (X2C), in x2c-TZVPPall with diffuse s, p and d functions (on H, x2c-TZVPall with a diffuse s). Each electronic state is the lowest found in ωB97X-D3(BJ), and the other methods start from it. Open shells are unrestricted, and so is a singlet where that was found to lower it. The main method is ωB97M-V, whose VV10 term is added after convergence, and B2GP-PLYP is a double hybrid. Each species has the spin that is lowest in ωB97M-V, unless all three other functionals put another lower. PBE0, and r²SCAN more so, tend to spread a hole or an extra electron too widely, which makes such ions too stable. An anion counts only if it holds its electron, in ωB97M-V and at its own structure, since the energy of one that doesn't depends on the basis.", "CCSD(T)": "On BHandHLYP's determinant of the same state, in x2c-QZVPPall with diffuse s to f functions (on H, x2c-TZVPPall with diffuse s and p). The empty orbitals are cut to the natural ones with fillings over about 10⁻⁴, and MP2 adds the rest. The valence is correlated, with the outer core of groups 1 to 12 and the filled d shell of groups 13 and 14. It isn't extrapolated to a complete basis.", "shared_terms": "Every method's value includes the same spin–orbit shift, from two-component X2C with Boettger's screening, in a split-valence basis, with 30% exact and 70% non-collinear Slater exchange, whose spin part is scaled where a transition metal's spin would otherwise change. In tests that scaling itself lowered a state by up to 0.14 eV (2% of an ionisation energy), and which states had it isn't recorded. The shift can also miss much of a degenerate level's lowering, which matters most in small radicals of heavy metals. Adiabatic values and thresholds are for 0 K, with the same unscaled zero-point energies. Vertical ones have none. An affinity is positive where the anion lies below the neutral.", "neutrals_whose_search_was_refined_in_PBE0-D3(BJ)_in_dft": ["CuCp(CO)", "Cp", "CuCp", "CO"]}, "checks_against_measurements": ["On 24 measured vertical ionisation energies of transition metals' compounds (d⁰ and d¹⁰ halides and oxides, metallocenes and two carbonyls), ωB97M-V is off by a mean of 0.22 eV (2.3%), which passes the limit of 5% that was set beforehand, as do its trends. It had no case like this one, so this counts as unchecked.", "On 23 measured adiabatic ionisation energies of transition metals' compounds (small oxides, carbonyls, Cp compounds and three monofluorides), ωB97M-V is off by a mean of 0.22 eV (2.9%), which passes the limit of 5% that was set beforehand, as do its trends. It had no case like this one, so this counts as unchecked.", "On 36 measured adiabatic electron affinities of transition metals' compounds (mostly oxides and carbonyls, with only two halides), ωB97M-V is off by a mean of 0.20 eV (9.8%), which passes the limit of 12% that was set beforehand, as do its trends. It had no case like this one, so this counts as unchecked.", "On 14 measured vertical detachment energies (two thirds of them of metal halides' closed-shell anions), ωB97M-V is off by a mean of 0.13 eV (2.7%), but that is too few to judge. It gave no value for 1 more. Its mean signed error is -2.0%, and its largest is 0.22 eV. Its differences between related molecules are 17% off, and 5 of the 5 that are clearly not zero have the right sign. The other methods' mean errors are PBE0-D3(BJ) 11.1% on 14, r²SCAN-D4 15.0% on 14, B2GP-PLYP-D3(BJ) 5.4% on 14, CCSD(T) 1.2% on 14.", "On 16 measured thresholds of dissociative ionisation (of halomethanes, three hydrides and three carbonyls), ωB97M-V is off by a mean of 0.25 eV (2.1%), which passes the limit of 3% that was set beforehand, as do its trends. It had no case like this one, so this counts as unchecked.", "Vertical affinities and the other thresholds have no check of their own."], "check_of_the_search": "120 of these molecules, of up to 25 atoms, were drawn at random and calculated again from other starts, with twice the search. Of 63 main-group ones, 59 kept their ionisation energies and adiabatic affinity within 0.05 eV (about 0.5% of an ionisation energy), and in 1 a value changed by over 0.2 eV or only one search found the ion. Of 57 with a transition metal, 54 kept their ionisation energies and adiabatic affinity within 0.05 eV (about 0.5% of an ionisation energy), and in none a value changed by over 0.2 eV or only one search found the ion.", "check_in_a_second_code": "Psi4 1.11 repeated ωB97M-V's single points for 56 small molecules drawn at random, from its own first guess and with no search for the electronic state. Of 99 adiabatic ionisation energies and affinities, 88 agree within 0.02 eV (about 0.2% of an ionisation energy, or 1% of an affinity), and 9 differ by over 0.1 eV. In 8 of those Psi4's total energies are the higher, as they would be if it stopped in a higher state. The median difference is 0.3 meV. ", "doubts": ["Some of these results are doubtful; see the notes after them."], "ionisation": {"vertical_ionisation_energy": {"eV": {"ωB97M-V": 8.02, "PBE0-D3(BJ)": 8.02, "r²SCAN-D4": 8.05, "B2GP-PLYP-D3(BJ)": 8.17, "CCSD(T)": 8.12}, "agreement": "They agree on its sign, and span 0.15 eV (2% of ωB97M-V's).", "of_which_eV": {"spin–orbit": -0.01}}, "adiabatic_ionisation_energy": {"eV": {"ωB97M-V": 7.78, "PBE0-D3(BJ)": 7.85, "r²SCAN-D4": 7.96, "B2GP-PLYP-D3(BJ)": 8.04, "CCSD(T)": 7.96}, "agreement": "They agree on its sign, and span 0.26 eV (3% of ωB97M-V's).", "of_which_eV": {"zero-point": -0.09, "spin–orbit": 0.0}}, "the_ion's_relaxation_from_the_neutral's_structure_in_ωB97M-V_eV": -0.16, "the_orbital_that_is_emptied_in_ωB97M-V": {"percent_on": {"C 2p": 86, "Cu 3d": 10}, "rms_radius_Å": 1.9, "without_that_electron_it_is_a": "doublet"}}, "attachment": {"adiabatic_electron_affinity": {"eV": {"ωB97M-V": -0.15, "PBE0-D3(BJ)": -0.05, "r²SCAN-D4": -0.13, "B2GP-PLYP-D3(BJ)": -0.35, "CCSD(T)": -0.36}, "agreement": "They leave its sign open, as one is within 0.05 eV of zero, and span 0.31 eV (207% of ωB97M-V's).", "of_which_eV": {"zero-point": 0.11, "spin–orbit": 0.0}}, "anion's_vertical_detachment_energy": {"eV": {"ωB97M-V": 0.83, "PBE0-D3(BJ)": 0.9, "r²SCAN-D4": 0.86, "B2GP-PLYP-D3(BJ)": 0.66, "CCSD(T)": 0.68}, "agreement": "They agree on its sign, and span 0.24 eV (29% of ωB97M-V's).", "of_which_eV": {"spin–orbit": 0.0}}, "the_extra_electron's_orbital_in_the_relaxed_anion_in_ωB97M-V": {"percent_on": {"C 2p": 62, "O 2p": 22, "Cu 4s": 4, "beyond the free atoms' filled and partly filled shells": 7}, "rms_radius_Å": 1.9, "without_that_electron_it_is_a": "singlet"}, "notes": ["At the neutral's structure, CuCp(CO)⁻ isn't bound in these calculations, so no vertical affinity is given.", "In ωB97M-V the anion lies above the neutral and a free electron, so it's at best metastable."]}, "breaking": {"a_threshold_is": "The least energy that an electron has to bring, for two parts at rest in their lowest forms. An ion can appear later than that, since no barrier or rate of breaking is calculated, and attachment happens only at the molecule's resonances, which aren't calculated either. A negative threshold means that the step gives out energy. To break a bond into neutrals or an ion pair, an electron usually has to excite the molecule first, which can take several eV more than the energy given. Only the breaks that are listed were calculated, and another, such as one within a ligand or the loss of H2 or HX, may need less.", "breaks": [{"parts": [{"species": "Cu(CO)", "name": "carbonylcopper", "spins": {"Cu(CO)": "doublet", "Cu(CO)⁺": "singlet", "Cu(CO)⁻": "singlet"}, "in_ωB97M-V_eV": {"adiabatic ionisation energy": 6.44, "adiabatic electron affinity, to Cu(CO)⁻ (as loosely held pieces)": 0.82}, "notes": ["Cu(CO)⁻ has 1 stretched or broken Cu–C bond (3.70 Å). Without the long bond, its pieces are Cu (Hirshfeld charge -0.89) and CO (Hirshfeld charge -0.11)."]}, {"species": "Cp", "name": "cyclopentadienyl radical", "spins": {"Cp": "doublet", "Cp⁺": "triplet", "Cp⁻": "singlet"}, "in_ωB97M-V_eV": {"adiabatic ionisation energy": 8.32, "adiabatic electron affinity": 1.78}}], "thresholds": [{"bond dissociation energy at 0 K": "CuCp(CO) → Cu(CO) + Cp", "eV": {"ωB97M-V": 3.81, "PBE0-D3(BJ)": 3.68, "r²SCAN-D4": 3.89, "B2GP-PLYP-D3(BJ)": 4.11, "CCSD(T)": 4.31}, "agreement": "They agree on its sign, and span 0.63 eV (17% of ωB97M-V's).", "of_which_eV": {"zero-point": -0.21, "spin–orbit": 0.0}}, {"dissociative ionisation": "e⁻ + CuCp(CO) → Cu(CO)⁺ + Cp + 2 e⁻", "eV": {"ωB97M-V": 10.25, "PBE0-D3(BJ)": 10.43, "r²SCAN-D4": 10.96, "B2GP-PLYP-D3(BJ)": 10.67, "CCSD(T)": 10.77}, "agreement": "They agree on its sign, and span 0.71 eV (7% of ωB97M-V's).", "of_which_eV": {"zero-point": -0.16, "spin–orbit": 0.0}, "dissociation_energy_of_CuCp(CO)⁺_into_these_in_ωB97M-V_eV": 2.47}, {"dissociative ionisation": "e⁻ + CuCp(CO) → Cu(CO) + Cp⁺ + 2 e⁻", "eV": {"ωB97M-V": 12.13, "PBE0-D3(BJ)": 11.93, "r²SCAN-D4": 12.08, "B2GP-PLYP-D3(BJ)": 12.29, "CCSD(T)": 12.7}, "agreement": "They agree on its sign, and span 0.77 eV (6% of ωB97M-V's).", "of_which_eV": {"zero-point": -0.13, "spin–orbit": 0.0}, "dissociation_energy_of_CuCp(CO)⁺_into_these_in_ωB97M-V_eV": 4.35}, {"dissociative attachment": "e⁻ + CuCp(CO) → Cu(CO)⁻ (as loosely held pieces) + Cp", "eV": {"ωB97M-V": 2.99, "PBE0-D3(BJ)": 3.03, "r²SCAN-D4": 3.45, "B2GP-PLYP-D3(BJ)": 3.43, "CCSD(T)": 3.43}, "agreement": "They agree on its sign, and span 0.46 eV (15% of ωB97M-V's).", "of_which_eV": {"zero-point": -0.22, "spin–orbit": 0.0}, "dissociation_energy_of_CuCp(CO)⁻_into_these_in_ωB97M-V_eV": 2.85}, {"dissociative attachment": "e⁻ + CuCp(CO) → Cu(CO) + Cp⁻", "eV": {"ωB97M-V": 2.03, "PBE0-D3(BJ)": 1.95, "r²SCAN-D4": 2.2, "B2GP-PLYP-D3(BJ)": 2.27, "CCSD(T)": 2.49}, "agreement": "They agree on its sign, and span 0.54 eV (27% of ωB97M-V's).", "of_which_eV": {"zero-point": -0.2, "spin–orbit": 0.0}, "dissociation_energy_of_CuCp(CO)⁻_into_these_in_ωB97M-V_eV": 1.88}, {"ion pair": "e⁻ + CuCp(CO) → Cu(CO)⁺ + Cp⁻ + e⁻", "eV": {"ωB97M-V": 8.47, "PBE0-D3(BJ)": 8.7, "r²SCAN-D4": 9.27, "B2GP-PLYP-D3(BJ)": 8.83, "CCSD(T)": 8.96}, "agreement": "They agree on its sign, and span 0.80 eV (9% of ωB97M-V's).", "of_which_eV": {"zero-point": -0.16, "spin–orbit": 0.0}}]}, {"parts": [{"species": "CuCp", "name": "(cyclopentadienyl)copper", "spins": {"CuCp": "singlet", "CuCp⁺": "doublet", "CuCp⁻": "doublet"}, "in_ωB97M-V_eV": {"adiabatic ionisation energy": 7.52, "adiabatic electron affinity": 0.72}}, {"species": "CO", "name": "carbon monoxide", "spins": {"CO": "singlet", "CO⁺": "doublet"}, "in_ωB97M-V_eV": {"adiabatic ionisation energy": 14.21}, "notes": ["No form of CO⁻ was found that holds its electron and lies less than 1 eV above CO, in ωB97X-D3(BJ) and without zero-point energy."]}], "thresholds": [{"bond dissociation energy at 0 K": "CuCp(CO) → CuCp + CO", "eV": {"ωB97M-V": 1.76, "PBE0-D3(BJ)": 2.08, "r²SCAN-D4": 2.62, "B2GP-PLYP-D3(BJ)": 2.19, "CCSD(T)": 2.1}, "agreement": "They agree on its sign, and span 0.86 eV (49% of ωB97M-V's).", "of_which_eV": {"zero-point": -0.11, "spin–orbit": 0.0}}, {"dissociative ionisation": "e⁻ + CuCp(CO) → CuCp⁺ + CO + 2 e⁻", "eV": {"ωB97M-V": 9.28, "PBE0-D3(BJ)": 9.52, "r²SCAN-D4": 9.96, "B2GP-PLYP-D3(BJ)": 9.79, "CCSD(T)": 9.72}, "agreement": "They agree on its sign, and span 0.68 eV (7% of ωB97M-V's).", "of_which_eV": {"zero-point": -0.17, "spin–orbit": 0.0}, "dissociation_energy_of_CuCp(CO)⁺_into_these_in_ωB97M-V_eV": 1.5}, {"dissociative ionisation": "e⁻ + CuCp(CO) → CuCp + CO⁺ + 2 e⁻", "eV": {"ωB97M-V": 15.98, "PBE0-D3(BJ)": 16.06, "r²SCAN-D4": 16.45, "B2GP-PLYP-D3(BJ)": 16.22, "CCSD(T)": 16.1}, "agreement": "They agree on its sign, and span 0.47 eV (3% of ωB97M-V's).", "of_which_eV": {"zero-point": -0.1, "spin–orbit": 0.0}, "dissociation_energy_of_CuCp(CO)⁺_into_these_in_ωB97M-V_eV": 8.2}, {"dissociative attachment": "e⁻ + CuCp(CO) → CuCp⁻ + CO", "eV": {"ωB97M-V": 1.04, "PBE0-D3(BJ)": 1.21, "r²SCAN-D4": 1.55, "B2GP-PLYP-D3(BJ)": 1.4, "CCSD(T)": 1.33}, "agreement": "They agree on its sign, and span 0.51 eV (49% of ωB97M-V's).", "of_which_eV": {"zero-point": -0.16, "spin–orbit": 0.0}, "dissociation_energy_of_CuCp(CO)⁻_into_these_in_ωB97M-V_eV": 0.9}, {"ion pair": "e⁻ + CuCp(CO) → CuCp⁻ + CO⁺ + e⁻", "eV": {"ωB97M-V": 15.26, "PBE0-D3(BJ)": 15.19, "r²SCAN-D4": 15.39, "B2GP-PLYP-D3(BJ)": 15.43, "CCSD(T)": 15.32}, "agreement": "They agree on its sign, and span 0.24 eV (2% of ωB97M-V's).", "of_which_eV": {"zero-point": -0.15, "spin–orbit": 0.0}}]}], "notes": ["In ωB97M-V the lowest dissociative ionisation here is e⁻ + CuCp(CO) → CuCp⁺ + CO + 2 e⁻, at 9.28 eV. It's the lowest in the other methods too.", "In ωB97M-V the lowest dissociative attachment here is e⁻ + CuCp(CO) → CuCp⁻ + CO, at 1.04 eV. It's the lowest in the other methods too."]}, "structures": [{"species": "CuCp(CO)", "spin": "singlet", "in_ωB97X-D3(BJ)": {"parts": [{"part": "Cu", "count": 1, "Hirshfeld_charge_e": 0.39}, {"part": "Cp", "count": 1, "distances_Å": {"Cu–C": [2.191, 2.192, 2.192, 2.192, 2.192]}, "Hirshfeld_charge_e": -0.36}, {"part": "CO", "count": 1, "distances_Å": {"Cu–C": 1.801}, "Hirshfeld_charge_e": -0.03}], "angles_degrees": {"C–Cu–Cp": [180]}, "zero_point_energy_eV": 2.503, "atoms_Å": "Cu 0.000 0.000 0.000; C -0.282 -0.488 2.118; C -1.460 0.150 1.628; C -1.104 1.464 1.201; C 0.294 1.637 1.427; C 0.802 0.431 1.994; H -0.225 -1.495 2.534; H -2.460 -0.282 1.603; H -1.784 2.211 0.792; H 0.869 2.541 1.222; H 1.833 0.250 2.299; C 0.342 -0.633 -1.651; O 0.555 -1.032 -2.691"}}, {"species": "CuCp(CO)⁺", "spin": "doublet", "⟨S²⟩_in_ωB97M-V": 0.76, "starts_relaxed": {"by the learned potential": 22, "by DFT": 2}, "in_ωB97X-D3(BJ)": {"parts": [{"part": "Cu", "count": 1, "Hirshfeld_charge_e": 0.49, "Hirshfeld_spin": 0.16}, {"part": "Cp", "count": 1, "distances_Å": {"Cu–C": [2.248, 2.252, 2.272, 2.28, 2.284]}, "Hirshfeld_charge_e": 0.35, "Hirshfeld_spin": 0.82}, {"part": "CO", "count": 1, "distances_Å": {"Cu–C": 1.907}, "Hirshfeld_charge_e": 0.16, "Hirshfeld_spin": 0.02}], "angles_degrees": {"C–Cu–Cp": [173]}, "zero_point_energy_eV": 2.409, "atoms_Å": "Cu 0.000 0.000 0.000; C -0.295 -0.558 2.195; C -1.492 0.089 1.722; C -1.143 1.388 1.355; C 0.315 1.564 1.584; C 0.819 0.374 2.086; H -0.233 -1.575 2.588; H -2.490 -0.349 1.704; H -1.818 2.164 0.989; H 0.870 2.488 1.413; H 1.846 0.175 2.393; C 0.361 -0.790 -1.698; O 0.570 -1.261 -2.693"}}, {"species": "CuCp(CO)⁻", "spin": "doublet", "⟨S²⟩_in_ωB97M-V": 0.75, "starts_relaxed": {"by the learned potential": 18, "by DFT": 3}, "in_ωB97X-D3(BJ)": {"parts": [{"part": "Cu", "count": 1, "Hirshfeld_charge_e": 0.27, "Hirshfeld_spin": 0.18}, {"part": "Cp", "count": 1, "distances_Å": {"Cu–C": [2.122, 2.285, 2.506, 2.736, 2.852]}, "Hirshfeld_charge_e": -0.7, "Hirshfeld_spin": 0.04}, {"part": "CO", "count": 1, "distances_Å": {"Cu–C": 1.89}, "Hirshfeld_charge_e": -0.57, "Hirshfeld_spin": 0.78}], "angles_degrees": {"C–Cu–Cp": [149]}, "zero_point_energy_eV": 2.393, "atoms_Å": "Cu 0.000 0.000 0.000; C -1.261 1.324 2.036; C 0.144 1.360 1.831; C 0.647 0.029 2.021; C -0.469 -0.812 2.323; C -1.633 -0.005 2.338; H -1.941 2.174 1.933; H 0.747 2.252 1.645; H 1.700 -0.261 2.058; H -0.423 -1.885 2.527; H -2.654 -0.364 2.494; C -0.571 -0.293 -1.778; O -0.295 -0.515 -2.921"}}], "notes_on_the_results": {"doubts": ["ωB97M-V is 0.57 eV from CCSD(T) for e⁻ + CuCp(CO) → Cu(CO) + Cp⁺ + 2 e⁻ (and over 0.35 eV for 6 more thresholds), so the main value is unsure.", "CCSD(T) is unsure, since its triples move it by 0.72 eV for e⁻ + CuCp(CO) → Cu(CO)⁺ + Cp + 2 e⁻.", "The methods disagree on the spin of Cu(CO)⁻: the triplet is lower in r²SCAN-D4, by up to 0.06 eV. The relaxed Cu(CO)⁻ is taken as the singlet in every method.", "CuCp⁻ keeps 1 imaginary mode, of up to 67i cm⁻¹, which pushing the atoms that way didn't remove."]}, "run_times": ["ωB97X-D3(BJ) relaxations of a neutral species, with its vibrations, and its single points in four functionals and with spin–orbit coupling, and its ions at that structure, its Hartree–Fock orbitals and its dipole in small fields, in PySCF, 2 runs (11 to 13 atoms): 564 to 721 s each on 8 vCPUs (AMD EPYC, Intel Xeon).", "CCSD(T) in a quadruple-zeta basis, in PySCF, 5 runs (13 atoms): 705 to 14,396 s each on 32 vCPUs (AMD EPYC, Intel Xeon).", "search over the ions' shapes, conformers and spins, with the learned potential OrbMol-v2, 4 runs (3 to 13 atoms): 24 to 90 s each on 4 vCPUs (AMD EPYC).", "ωB97X-D3(BJ) relaxations of a cation, with its vibrations, and its single points in four functionals and with spin–orbit coupling, in PySCF, 2 runs (11 to 13 atoms): 717 to 880 s each on 8 vCPUs (AMD EPYC).", "ωB97X-D3(BJ) relaxations of an anion, with its vibrations, and its single points in four functionals and with spin–orbit coupling, in PySCF, 2 runs (11 to 13 atoms): 577 to 1,098 s each on 8 vCPUs (AMD EPYC).", "search over shapes, conformers and spins, with the learned potential OrbMol-v2 (3 atoms): 13 s on 4 vCPUs (AMD EPYC).", "ωB97X-D3(BJ) relaxations of a neutral species, with its vibrations, and its single points in four functionals and with spin–orbit coupling, and its ions at that structure, its Hartree–Fock orbitals and its dipole in small fields, in PySCF, 3 runs (2 to 10 atoms): 21 to 519 s each on 4 vCPUs (AMD EPYC).", "CCSD(T) in a quadruple-zeta basis, in PySCF, 9 runs (3 to 10 atoms): 33 to 487 s each on 8 vCPUs (AMD EPYC, Intel Xeon).", "ωB97X-D3(BJ) relaxations of a cation, with its vibrations, and its single points in four functionals and with spin–orbit coupling, in PySCF, 3 runs (2 to 10 atoms): 26 to 537 s each on 4 vCPUs (AMD EPYC).", "ωB97X-D3(BJ) relaxations of an anion, with its vibrations, and its single points in four functionals and with spin–orbit coupling, in PySCF, 2 runs (3 to 10 atoms): 272 to 441 s each on 4 vCPUs (AMD EPYC, Intel Xeon).", "CCSD(T) in a quadruple-zeta basis, in PySCF, 6 runs (11 atoms): 300 to 5,424 s each on 16 vCPUs (AMD EPYC, Intel Xeon).", "CCSD(T) in a quadruple-zeta basis, in PySCF, 2 runs (2 atoms): 7 to 11 s each on 4 vCPUs (AMD EPYC).", "ωB97X-D3(BJ) relaxations of an anion, in PySCF (2 atoms): 14 s on 4 vCPUs (AMD EPYC)."]}